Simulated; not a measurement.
{"formula": "CaO", "space_group": "Fm-3m", "property": "sound speeds, the Debye temperature, and rough estimates of the thermal conductivity", "method": {"name": "Christoffel's equation for sound, starting from the crystal as relaxed in revTPSS", "program": "VASP 6.6.1", "run_in": "revTPSS", "by_quantity": ["Debye temperature, longitudinal speed of sound, transverse speed of sound: revTPSS, from the elastic constants"], "in_general": "The elastic constants, from strained cells in the ground state's own method, give the speeds and the Debye temperature. Cahill's model gives the conductivity of a glass, and Slack's formula a rough one for the crystal, with no scattering calculated and the anharmonicity guessed from Poisson's ratio. In our test on 51 measured crystals, with r²SCAN's elastic constants, Slack's was typically off by a factor of 2.6, either way. The ground state's own program gives the stresses. Our own scripts fit the elastic constants to them, and apply the published formulas."}, "structure": {"cell": {"a": 4.806}, "sites": [["Ca", "4a", 0, 0, 0], ["O", "4b", 0.5, 0.5, 0.5]], "relaxed_in": "revTPSS", "starting_structure": "a measured one from the Crystallography Open Database"}, "values": {"longitudinal_sound_speed_of_a_polycrystal_in_km/s": 8.01, "shear_sound_speed_of_a_polycrystal_in_km/s": 4.84, "Debye_mean_of_the_sound_speeds_in_km/s": 5.35, "highest_sound_speed_in_any_direction_in_km/s": 8.11, "lowest_sound_speed_in_any_direction_in_km/s": 4.76, "acoustic_impedance_of_a_polycrystal_in_MRayl": 26.9, "Debye_temperature_from_the_elastic_constants_in_K": 663, "least_lattice_thermal_conductivity_at_300_K_by_Cahill's_model_in_W/(m_K)": 1.31, "lattice_thermal_conductivity_at_300_K_by_Slack's_formula_in_W/(m_K)": 76.2}, "notes_on_the_results": {"notes": ["Sound, from the elastic constants by VASP's revTPSS: in a polycrystal 8.01 km/s lengthwise and 4.84 in shear, from a bulk modulus of 110 GPa, a shear modulus of 78.7 GPa and a density of 3.36 g/cm³. Its acoustic impedance is 26.9 MRayl.", "The three waves' speeds in km/s are 8.11, 4.76 and 4.76 along a. Over all directions they range from 4.76 to 8.11.", "Debye temperature: 663 K, from a mean speed of 5.35 km/s, which is over the single crystal's directions and weights the slowest waves most.", "Cahill's model gives 1.31 W/(m K) at 300 K for the conductivity that its lattice would have as a glass, which is roughly the least that it could have.", "Slack's formula gives 76 W/(m K) at 300 K, for 2 atoms in the primitive cell and a Grüneisen parameter of 1.33, which is only guessed from Poisson's ratio, 0.21. No scattering of phonons was calculated."]}, "run_times": {"this_calculation": ["The learned potential PET-OMat, finite-difference Hessian to precondition DFT's relaxation, 2 runs (2 atoms): 1 s each on 4 vCPUs (Intel Xeon).", "VASP, revTPSS relaxation in a fixed cell for the elastic constants, 2 runs (2 atoms, 9×9×9 k-mesh, 1 step): 26 to 27 s each on 4 vCPUs (AMD EPYC).", "Together these used 3.7 vCPU-minutes."]}}